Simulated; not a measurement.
{"formula": "Sr2NiPdGa4", "space_group": "Amm2", "property": "optical response and colour of a metal", "method": {"name": "r²SCAN", "program": "dft", "known_error": "In our tests on 21 metals, its reflectance near 633 nm missed the measured one by 4 percentage points in the median, but by 19 to 28 in copper, TiN and AuAl₂, and in an earlier test by 38 in VN."}, "notes": ["The spectrum is that of independent particles, without local fields or spin–orbit coupling. The free electrons' damping isn't calculated, but taken as 0.1 eV. The transitions between bands are smeared by 0.1 eV, and their lifetimes, which would smooth peaks and dips, are left out.", "A reflectance is a flat surface's at normal incidence, and the colour is that of its mirror reflection in daylight. They and ε are means over polarisations. The film is free-standing and has that mean ε, and the sunlight is AM1.5G. The sphere is far smaller than the wavelength, and a value for a range is a mean over photon energy. The dip is the lowest clear local minimum from 390 to 750 nm, and its place is only rough.", "The lowest plasmon is taken as the first energy at which ε₁ rises through zero with an ε₂ under 2, or under 5 if that zero is sharp. The strongest peak of energy loss can lie far higher. Over 8 eV ε₁ often grazes zero, so the plasmon can be many eV wide, and another zero could have counted. Its energy hasn't been tested against measurement."], "structure": {"cell": {"a": 7.306, "b": 4.1, "c": 11.193}, "sites": [["Sr", "2a", 0, 0, 0], ["Sr", "2b", 0.5, 0, 0.0966], ["Ni", "2a", 0, 0, 0.2687], ["Pd", "2b", 0.5, 0, 0.8249], ["Ga", "4c", 0.179, 0, 0.722], ["Ga", "4c", 0.2939, 0, 0.3686]], "relaxed_in": "r²SCAN", "starting_structure": "a calculated one from the Open Quantum Materials Database"}, "values": {"unscreened_plasma_energy_of_free_electrons_eV": 3.97, "least_unscreened_plasma_energy_over_polarisations_eV": 3.56, "polarisation_of_plasmon_and_onset": "along b", "lowest_plasmon_eV": 12.54, "interband_onset_eV": null, "reflectance_percent": {"450 nm": 42, "550 nm": 45, "633 nm": 56, "650 nm": 60}, "permittivity_at_633_nm": {"ε1": -5.3, "ε2": 9.4}, "dip_in_reflectance": {"wavelength_nm": 460, "reflectance_percent": 41}, "interband_ε2": {"0.5 eV": 64, "0.75 eV": 55, "1 eV": 36, "1.25 eV": 24, "1.5 eV": 19, "2 eV": 9.1, "3 eV": 11, "5 eV": 4.9}, "plasmonic_quality_−ε1/ε2_at_633_nm": 0.56, "colour_CIELAB": {"L*": 74, "a*": 6, "b*": 5, "C*": 8}, "sunlight_absorbed_by_an_opaque_piece_percent": 40, "daylight_through_a_10_nm_film_percent": 42, "width_of_hyperbolic_range_eV": 0.0, "absorption_of_a_small_sphere_in_water_um2_per_um3": {"400 to 700 nm": 24, "700 to 1350 nm": 5.6}, "mean_interband_ε2_from_800_to_2500_nm": 39}, "ground_state": {"method": "r²SCAN", "program": "dft", "energy_above_hull_meV_per_atom": 35, "magnetic_order": "none"}, "notes_on_the_results": {"notes": ["The free electrons' plasma energy is 3.97 eV (3.8 along a, 4.5 along b and 3.6 along c). The plasmon is given for light polarised along b, where the crystal conducts best. That polarisation's ε₁ first rises through zero at 2.26 eV, but with an ε₂ of 10 that is too damped to count as a plasmon. The lowest zero that is sharp, or has little loss, is the plasmon at 12.54 eV.", "For light polarised along b, the ε₂ of the transitions between bands is already over 1 at 0.3 eV, the lowest energy that is looked at, so no onset is given. A clear window, in which it stays under 1 just above the plasmon, is looked for only where the plasmon lies under 5 eV.", "At 633 nm, depending on the polarisation, it reflects 60% along a, 55% along b and 55% along c, a contrast of 5 points.", "The absorption of a small sphere of it in water has no strong, clear peak between 0.5 and 5 eV, but rises to 97 μm² per μm³ by 5 eV. The sphere's plasmon needs ε₁ near −3.5 and a small ε₂.", "From 2.26 eV to 3.92 eV, ε₁ is negative for one polarisation and positive for another, and that is the widest of several such stretches. But to count as hyperbolic it has to be larger in size than ε₂ in both, and no such range is 0.05 eV wide. Within that stretch it comes nearest at 3.72 eV, where ε is −4.7 + 12i along a, −2.4 + 9.4i along b and 0.83 + 6.6i along c."]}, "run_times": {"this_property": ["r²SCAN single point with independent-particle optics (8 atoms, 384 k-points, 125 bands, k·p interpolation between the k-points): 3.5 min on 4 vCPUs (AMD EPYC)."]}}